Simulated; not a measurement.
{"material": "amorphous AlGaO₃ on GaN", "family": "amorphous insulators on GaN and silicon carbide", "design": {"channel": "GaN", "host": "Ga", "guest": "Al", "share": 0.5, "nitrogen": 0}, "what": "one cell of amorphous AlGaO₃", "formula": "Al25Ga25O75", "method": "Quenched from the melt with the learned potential PET-MAD, which also gave the vibrations, and relaxed with its cell in r²SCAN (our DFT code). The gap with vibrations is from one snapshot, so its difference from the gap at rest is noisy. A gap is at Γ. It passes over one filled level for every 20 anions, and up to as many empty ones that are spread over fewer than ten atoms. The optical permittivity is from r²SCAN in VASP.", "check_against_measurements": {"summary": "Barriers for holes were compared with 18 photoemission values from three groups, mostly of simple oxides on GaN. A change of insulator within one group's values was 0.63 eV off, against 1.03 eV for predicting no change, but among the metal oxides alone it was hardly better than predicting no change. Barriers for electrons failed the same check (1.6 eV off, no better than no change), and oxynitrides, the interface's own dipole and the other properties are unchecked.", "properties": {"barrier for holes": {"bar": "missed, with an error in a change of 0.63 eV, where 0.5 was allowed and predicting no change gives 1.03", "least_change_taken_as_resolved": "0.65 eV"}}, "failed": {"barrier for electrons": "an error in a change of 1.63 eV, against a bar of 0.50 and 1.60 for predicting no change"}}, "caveats": ["The hybrid's gaps of these glasses can miss those of real films by about 2 eV either way. Silica's is 9.9 eV against a measured 8.9 (Afanas'ev and Stesmans, 2000), and MgO's barriers on GaN are 2.3 eV for holes and 0.1 for electrons, against a measured 1.2 and 2.8 (Supardan and colleagues, 2019)."], "caution": "Some of these results are doubtful; see the notes after them.", "quench_ps": 14.4, "partly_crystallised": false, "density_g_cm3": 3.98, "optical_permittivity_zz": 2.988, "gap_ev": {"r2scan": 3.43, "hse06": 4.561, "dielectric_dependent_pbe0": 6.157, "dielectric_dependent_pbe0_with_vibrations": 5.914}, "cations": {"Al": {"anions_around": 4.52, "median_bond_angstrom": 1.805}, "Ga": {"anions_around": 4.44, "median_bond_angstrom": 1.869}}, "largest_force_left_ev_angstrom": 0.037, "structure_from_learned_potential": {"lattice_angstrom": [[11.478, 0.0, 0.0], [0.0, 11.478, 0.0], [0.0, 0.0, 11.478]], "sites_fractional": [["O", 0.7415, 0.7385, 0.7062], ["O", 0.547, 0.9939, 0.3052], ["Ga", 0.6638, 0.44, 0.2196], ["O", 0.6742, 0.1563, 0.9343], ["Ga", 0.865, 0.0651, 0.3656], ["O", 0.8771, 0.3347, 0.6305], ["O", 0.8233, 0.6938, 0.4814], ["Al", 0.8108, 0.2017, 0.8747], ["Al", 0.4972, 0.8671, 0.6076], ["O", 0.1144, 0.4104, 0.7083], ["O", 0.9252, 0.1305, 0.4907], ["O", 0.5394, 0.6985, 0.6589], ["Ga", 0.2533, 0.4542, 0.6263], ["Al", 0.4079, 0.6453, 0.6004], ["O", 0.6982, 0.3863, 0.0706], ["Al", 0.5183, 0.3498, 0.74], ["O", 0.349, 0.5887, 0.1243], ["Ga", 0.7555, 0.6612, 0.1303], ["O", 0.6966, 0.1733, 0.5539], ["Al", 0.0496, 0.8448, 0.6247], ["O", 0.7008, 0.7738, 0.236], ["O", 0.9947, 0.4683, 0.931], ["O", 0.5515, 0.188, 0.137], ["Al", 0.471, 0.6893, 0.1322], ["O", 0.8029, 0.3547, 0.86], ["O", 0.8033, 0.9155, 0.3766], ["Al", 0.4054, 0.8365, 0.9092], ["O", 0.8289, 0.1178, 0.7417], ["O", 0.3249, 0.1675, 0.3388], ["O", 0.6024, 0.6036, 0.0923], ["O", 0.1506, 0.8716, 0.1661], ["Al", 0.7876, 0.5484, 0.4211], ["Ga", 0.3439, 0.7672, 0.3741], ["O", 0.9486, 0.7594, 0.2699], ["O", 0.2984, 0.3149, 0.1427], ["O", 0.3198, 0.9168, 0.3197], ["Al", 0.9772, 0.6111, 0.9845], ["Ga", 0.2819, 0.9731, 0.7529], ["O", 0.916, 0.2262, 0.9831], ["O", 0.7029, 0.3934, 0.3763], ["Al", 0.3172, 0.3403, 0.9888], ["O", 0.4655, 0.4107, 0.0487], ["Ga", 0.7839, 0.9548, 0.7291], ["Ga", 0.8225, 0.8853, 0.2032], ["O", 0.503, 0.296, 0.4406], ["O", 0.8422, 0.7899, 0.0717], ["Ga", 0.5996, 0.8378, 0.3364], ["O", 0.0304, 0.8539, 0.4798], ["Ga", 0.4093, 0.0331, 0.3829], ["O", 0.2518, 0.4775, 0.9382], ["Al", 0.631, 0.0877, 0.2126], ["O", 0.3622, 0.3777, 0.7377], ["Al", 0.3881, 0.444, 0.1879], ["Ga", 0.6594, 0.2487, 0.4198], ["O", 0.5091, 0.9669, 0.9525], ["O", 0.8766, 0.5442, 0.6747], ["O", 0.9189, 0.8766, 0.6994], ["O", 0.6063, 0.8259, 0.4939], ["O", 0.059, 0.6949, 0.6822], ["O", 0.7302, 0.1531, 0.3121], ["O", 0.6476, 0.5799, 0.4793], ["Ga", 0.9423, 0.4637, 0.2655], ["Al", 0.8606, 0.3977, 0.0059], ["O", 0.291, 0.9577, 0.914], ["O", 0.9966, 0.9635, 0.9829], ["O", 0.952, 0.3583, 0.1454], ["Al", 0.9085, 0.8026, 0.4117], ["Ga", 0.093, 0.7166, 0.2166], ["O", 0.6241, 0.4122, 0.6508], ["O", 0.2349, 0.1126, 0.7091], ["O", 0.3278, 0.0528, 0.1294], ["Ga", 0.3278, 0.2278, 0.6757], ["Ga", 0.1212, 0.4043, 0.8641], ["O", 0.4085, 0.518, 0.5191], ["Al", 0.5602, 0.2587, 0.0007], ["Al", 0.2638, 0.1761, 0.1939], ["Al", 0.2498, 0.6185, 0.0034], ["O", 0.6772, 0.5522, 0.8574], ["O", 0.9193, 0.4676, 0.429], ["O", 0.4563, 0.0145, 0.5358], ["O", 0.1353, 0.4968, 0.5148], ["Ga", 0.6613, 0.9995, 0.9742], ["O", 0.5164, 0.7299, 0.9162], ["O", 0.3023, 0.425, 0.3279], ["Al", 0.8993, 0.8568, 0.9467], ["Ga", 0.7619, 0.4407, 0.7313], ["O", 0.5166, 0.4693, 0.2755], ["Al", 0.0421, 0.2519, 0.0632], ["Ga", 0.0517, 0.9944, 0.1247], ["O", 0.2692, 0.7223, 0.8892], ["O", 0.3809, 0.7777, 0.5265], ["O", 0.2178, 0.6853, 0.3299], ["Ga", 0.5417, 0.4638, 0.4467], ["O", 0.4148, 0.8797, 0.7425], ["O", 0.7899, 0.5479, 0.2594], ["O", 0.1599, 0.2809, 0.9619], ["O", 0.076, 0.5445, 0.2537], ["O", 0.1829, 0.864, 0.6965], ["O", 0.631, 0.9596, 0.6786], ["O", 0.286, 0.6105, 0.6826], ["O", 0.1065, 0.6558, 0.0583], ["Al", 0.3499, 0.3036, 0.4127], ["Al", 0.1993, 0.7171, 0.7499], ["Al", 0.5986, 0.4827, 0.9765], ["O", 0.9287, 0.013, 0.2246], ["Ga", 0.5734, 0.0957, 0.6205], ["O", 0.5722, 0.3587, 0.8798], ["O", 0.4769, 0.7355, 0.2849], ["O", 0.4071, 0.2179, 0.945], ["O", 0.2763, 0.3036, 0.5431], ["O", 0.7693, 0.9189, 0.8861], ["O", 0.1148, 0.1479, 0.1547], ["O", 0.3863, 0.8116, 0.0804], ["Al", 0.6819, 0.7086, 0.5609], ["Al", 0.8474, 0.1905, 0.6033], ["O", 0.7091, 0.9896, 0.1268], ["O", 0.9402, 0.7203, 0.8831], ["Al", 0.2992, 0.9058, 0.1642], ["Ga", 0.3872, 0.0669, 0.9789], ["Ga", 0.9009, 0.6954, 0.7275], ["Ga", 0.6177, 0.6888, 0.8056], ["Ga", 0.9891, 0.4493, 0.59], ["Ga", 0.1848, 0.5294, 0.3692], ["O", 0.8506, 0.5567, 0.0499], ["O", 0.489, 0.2008, 0.6991]]}, "structure_after_r2scan": {"lattice_angstrom": [[11.257, 0.197, -0.115], [0.197, 11.547, -0.087], [-0.115, -0.087, 11.618]], "sites_fractional": [["O", 0.7418, 0.7309, 0.7026], ["O", 0.55, 0.9968, 0.3042], ["Ga", 0.6651, 0.4384, 0.2156], ["O", 0.6752, 0.1568, 0.9362], ["Ga", 0.8662, 0.0548, 0.3724], ["O", 0.8815, 0.3294, 0.6272], ["O", 0.8201, 0.6871, 0.4751], ["Al", 0.8107, 0.2008, 0.8762], ["Al", 0.495, 0.8711, 0.6084], ["O", 0.116, 0.4104, 0.7061], ["O", 0.9291, 0.1142, 0.4995], ["O", 0.5385, 0.6989, 0.6541], ["Ga", 0.2547, 0.46, 0.6275], ["Al", 0.4024, 0.6524, 0.5991], ["O", 0.6991, 0.3857, 0.0674], ["Al", 0.5196, 0.35, 0.7405], ["O", 0.3451, 0.5906, 0.1281], ["Ga", 0.7521, 0.6607, 0.1289], ["O", 0.698, 0.1741, 0.5526], ["Al", 0.0463, 0.8422, 0.6252], ["O", 0.6967, 0.7778, 0.2261], ["O", 0.9911, 0.4699, 0.9268], ["O", 0.5561, 0.1934, 0.1389], ["Al", 0.4693, 0.6869, 0.1445], ["O", 0.8037, 0.3518, 0.8577], ["O", 0.7956, 0.9095, 0.3752], ["Al", 0.4081, 0.8383, 0.9129], ["O", 0.8287, 0.1179, 0.7441], ["O", 0.3257, 0.1705, 0.3363], ["O", 0.598, 0.6019, 0.0914], ["O", 0.1532, 0.8693, 0.1648], ["Al", 0.7862, 0.5399, 0.4174], ["Ga", 0.3447, 0.773, 0.3769], ["O", 0.9474, 0.7595, 0.2695], ["O", 0.2955, 0.3155, 0.1423], ["O", 0.32, 0.9203, 0.3184], ["Al", 0.972, 0.611, 0.9858], ["Ga", 0.2773, 0.9773, 0.7554], ["O", 0.9175, 0.2261, 0.9841], ["O", 0.709, 0.3902, 0.3682], ["Al", 0.3165, 0.3403, 0.9908], ["O", 0.4629, 0.4091, 0.0518], ["Ga", 0.7826, 0.9581, 0.7322], ["Ga", 0.8269, 0.8802, 0.2012], ["O", 0.5046, 0.3044, 0.4368], ["O", 0.8452, 0.7836, 0.069], ["Ga", 0.6094, 0.8432, 0.3397], ["O", 0.0264, 0.8466, 0.4816], ["Ga", 0.4102, 0.0348, 0.3809], ["O", 0.2505, 0.478, 0.9383], ["Al", 0.6337, 0.0889, 0.2141], ["O", 0.3617, 0.381, 0.7341], ["Al", 0.3841, 0.4444, 0.1884], ["Ga", 0.6644, 0.2525, 0.4203], ["O", 0.5106, 0.9658, 0.9563], ["O", 0.8785, 0.5396, 0.6731], ["O", 0.9145, 0.874, 0.6977], ["O", 0.6032, 0.8236, 0.4944], ["O", 0.0604, 0.6948, 0.683], ["O", 0.7331, 0.1491, 0.3171], ["O", 0.6464, 0.5726, 0.4802], ["Ga", 0.9467, 0.4641, 0.2635], ["Al", 0.8612, 0.3979, 0.0028], ["O", 0.289, 0.959, 0.9149], ["O", 0.9907, 0.9612, 0.9885], ["O", 0.959, 0.3629, 0.1409], ["Al", 0.9049, 0.7947, 0.4114], ["Ga", 0.0953, 0.7168, 0.2163], ["O", 0.6242, 0.41, 0.6542], ["O", 0.2334, 0.1203, 0.7172], ["O", 0.3322, 0.0518, 0.1298], ["Ga", 0.3252, 0.2303, 0.6745], ["Ga", 0.1204, 0.4049, 0.8606], ["O", 0.3994, 0.5287, 0.5122], ["Al", 0.5608, 0.2619, 0.0034], ["Al", 0.2669, 0.1773, 0.1922], ["Al", 0.2483, 0.6188, 0.0038], ["O", 0.6773, 0.5486, 0.8567], ["O", 0.9235, 0.4601, 0.426], ["O", 0.4535, 0.0187, 0.5334], ["O", 0.136, 0.503, 0.5166], ["Ga", 0.6638, 0.0021, 0.9765], ["O", 0.5187, 0.7294, 0.9077], ["O", 0.302, 0.4248, 0.3272], ["Al", 0.8988, 0.8527, 0.9481], ["Ga", 0.7656, 0.438, 0.7299], ["O", 0.5161, 0.4757, 0.2723], ["Al", 0.0467, 0.2537, 0.0606], ["Ga", 0.0507, 0.9957, 0.1272], ["O", 0.2666, 0.7233, 0.8952], ["O", 0.3729, 0.7859, 0.5296], ["O", 0.2198, 0.6884, 0.3325], ["Ga", 0.5321, 0.47, 0.4384], ["O", 0.4145, 0.8843, 0.7423], ["O", 0.7889, 0.5474, 0.258], ["O", 0.1609, 0.2823, 0.9589], ["O", 0.0768, 0.5488, 0.2583], ["O", 0.1775, 0.8666, 0.7037], ["O", 0.63, 0.9619, 0.6749], ["O", 0.2891, 0.6145, 0.6874], ["O", 0.1032, 0.6541, 0.0604], ["Al", 0.3479, 0.3039, 0.4125], ["Al", 0.1994, 0.7207, 0.7562], ["Al", 0.5966, 0.4843, 0.9738], ["O", 0.9335, 0.005, 0.234], ["Ga", 0.5742, 0.0981, 0.6145], ["O", 0.5668, 0.3597, 0.882], ["O", 0.4804, 0.7369, 0.2923], ["O", 0.4079, 0.2169, 0.9468], ["O", 0.2764, 0.3044, 0.5412], ["O", 0.7679, 0.9177, 0.8848], ["O", 0.116, 0.1474, 0.1516], ["O", 0.3931, 0.8108, 0.0826], ["Al", 0.6796, 0.7031, 0.559], ["Al", 0.8514, 0.1853, 0.6066], ["O", 0.7147, 0.9914, 0.1273], ["O", 0.9396, 0.717, 0.8813], ["Al", 0.3029, 0.9065, 0.164], ["Ga", 0.3855, 0.0681, 0.9793], ["Ga", 0.9025, 0.6905, 0.7265], ["Ga", 0.6186, 0.6846, 0.7997], ["Ga", 0.9906, 0.4441, 0.5869], ["Ga", 0.1885, 0.5361, 0.3751], ["O", 0.8474, 0.555, 0.0495], ["O", 0.4906, 0.2028, 0.6976]]}, "notes_on_the_results": {"known_limit": "Against 12 measured cases on GaN and SiC, ten of this method's conduction edges were within about 0.8 eV, as often high as low. MgO's was about 3 eV too low, and that of an oxide of Al and Ti 1.5 eV too high. So a change in the barrier for electrons between insulators was no better than predicting none. "}, "run_times": ["r²SCAN and HSE06 on the channel's crystal in our DFT code (4 atoms): 11 s on 16 vCPUs (Intel Xeon).", "melt, quench and vibrations of the glass with PET-MAD, 6 runs (125 atoms): 2,563 to 3,198 s each on 4 vCPUs (AMD EPYC).", "r²SCAN relaxation of the glass in our DFT code, 6 runs (125 atoms): 83 to 258 s each on 16 vCPUs (AMD EPYC).", "levels of the glass in our DFT code, once with HSE06 and twice with dielectric-dependent PBE0, 6 runs (125 atoms): 264 to 330 s each on 16 vCPUs (AMD EPYC).", "melt and quench of the insulator on the channel with PET-MAD, 10 runs (307 atoms): 721 to 1,979 s each on 16 vCPUs (AMD EPYC, Intel Xeon).", "r²SCAN relaxation of the stack in our DFT code, 10 runs (397 atoms): 374 to 680 s each on 16 vCPUs (AMD EPYC, Intel Xeon)."]}